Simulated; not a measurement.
{"subject": "A step of wet etching: the Zr–O bond of Zr(OH)₃–OZr(OH)₃, attacked in water by F⁻, with 3 further water molecules", "context": "The cluster is a free molecule that stands for one site of ZrO₂, with no lattice to hold it. A metal starts with at most four neighbours here, fewer than it has in many solids, and so may react far more easily than its film. Its levels include its uptake of water, which is taken to be fast, so they aren't like for like with a nonmetal's. It can take up only the case's own few waters, which it shares with any second metal, so it may still have too few. The etchant is met in ammonium fluoride and buffered HF. Clusters and etchants are crossed systematically, so this needn't be a workable etch, and one step's rate isn't a film's etch rate.", "cluster_smiles": "[OH][Zr]([OH])([OH])[O:2][Zr:1]([OH])([OH])[OH]", "etchant_smiles": "[F-:3]", "numbered_atoms": "1 is the centre, 2 leaves it, and 3 or an atom like it attacks. Protons on N, O, S and halogens are free to move, so the names are of the starting forms.", "total_charge": -1, "method": {"search": "A learned potential (OrbMol-v2), with a correction for the solvent that we fitted to DFT, searched at random for the complexes, intermediates and saddles, with protons passing directly or by way of the other molecules. It kept only paths on which the named etchant breaks the named bond, though a water may bind the centre too, and which leave the cluster's other bonds whole. So an attack by another of the molecules, on another bond or on a capping group may be faster. It also left out structures with a further bridge to a metal, which can be much lower. Most of that search ran on a quicker network that we taught to copy the potential, which then refined the lowest. A second search tried more of the waters on each metal, and other ways of sharing them and their protons, at the minima and saddles of the likelier paths, and a third did so again at those that then seemed to decide the barrier. DFT converged those that seemed clearly lower, and ωB97M-V chose among them. B3LYP-D4 binds each of a metal's ligands about 10 kJ/mol more weakly than ωB97M-V. That, and its liking for H₃O⁺, were then allowed for in choosing those forms, the paths and the side wells. All structures are closed shells, so no path by way of radicals, or of the solid's own electrons and holes, was searched.", "structures_and_vibrations": "B3LYP-D4 in PySCF, in a C-PCM continuum of water with SMD's radii (but at least 2 Å for metals), then converged the lowest candidates, followed each saddle downhill to both its ends by relaxations in short steps, and gave the vibrations, by differences of its forces. Its basis is def2-SVP on H to F, and def2-TZVP on heavier atoms without the main groups' f functions, with diffuse functions on N, chalcogens and halogens. Every structure, vibration and energy here is from DFT or beyond. ", "energies": "Final energies are single points by PySCF, in the def2-TZVPD basis with density fitting, in SMD's continuum of water at 25 °C, with SMD18's radii for Br and I and at least 2 Å for each metal. Elements past Kr have def2's scalar-relativistic core potentials, and there is no other relativity, no spin–orbit coupling and no counterpoise correction. The second continuum is C-PCM, with 1.2 times the van der Waals radii (1.32 Å for H, and at least 2.4 Å for metals) and no surface tensions. The values in a vacuum are on the same structures. There most ions with two or more negative charges don't bind their last electrons, which only the basis holds in. CCSD(T) is a composite estimate of its basis limit in a vacuum, with ωB97M-V's solvation energy added: Hartree–Fock in quadruple zeta, MP2's correlation extrapolated from triple and quadruple zeta (both by PySCF), and Psi4's DLPNO-CCSD(T) less its local MP2 in triple zeta, with its normal cut-offs, but for a tight one on pairs and looser ones on triples. The bases are jun-cc-pV(n+d)Z for H, B to F and Al to Cl, cc-pwCVnZ for the d block, and aug-cc-pwCVnZ less its highest diffuse shell for the heavier p block, with core potentials from Cu on. The d block's outer cores and the heavier p block's d shells are correlated, and other cores are frozen. On 14 small reactions of ours, the local approximation was 0.014 eV (0.6% of their mean size) from canonical CCSD(T) on average, and at most 0.04 eV (3%), and bound every complex a little too weakly.", "charges_and_bond_orders": "Charges, Wiberg's bond orders (both in intrinsic atomic orbitals) and frontier levels are ωB97M-V's in SMD. Atoms are numbered by their lines in that point's own structure, and angles are in degrees.", "free_energies": "A free energy adds to each method's energy the zero-point and thermal terms of a rigid rotor and harmonic oscillator, with Grimme's free-rotor entropy for soft modes, at 1 mol/L. Each state is the lowest arrangement that was found for it, with no symmetry number or entropy of conformers, so values are for one bond. Changes of conformer and of hydrogen bonds, the moves of protons away from an intermediate's centre or within the reactants' and products' complexes, and a metal's uptake of water are all taken to be fast.", "barriers_and_rates": "The barrier is the largest rise in free energy along the path, from the separate reactants, their complex, or any intermediate that is reached before that rise's top. B3LYP-D4, with estimated thermal terms, judges which minima off the path are so reached. But where such a minimum seemed deep enough to raise the barrier, and its way in lay within about 30 kJ/mol of that top, ωB97M-V at 25 °C settles it for all methods. Every method's barrier is along the path that is lowest by ωB97M-V, which needn't be its own lowest. Rates are Eyring's, with no tunnelling or recrossing. The continuum is that of pure water at 25 °C at every temperature, which is a rough stand-in for a hot or concentrated bath, and its own entropy is counted in the energy. Bringing molecules together costs a gas's entropy here, so a barrier from the separate reactants probably grows too fast with temperature, by roughly 15 kJ/mol in 100 K, and these rates give no reliable activation energy."}, "known_errors": "These calculations missed their check against measurements, in every method. On 31 measured rates of molecules in water, ωB97M-V's barriers are 13 kJ/mol (17%) off on average, which is over a hundredfold in rate. It orders 49 of 53 clearly different pairs of molecules' rates rightly, but its differences are about as far off as the measured ones are large. Against 19 etch rates of Si, Ge and their compounds, each taken as one site's barrier, it's 27 kJ/mol (30%) off, and orders only 16 of 21 clear pairs rightly, so it doesn't predict selectivities. Its 22 activation energies are 30 kJ/mol (51%) too low on average. No molecule tested an oxidation, fluoride's attack on Si, or any bond of Si or Ge but Si–O, and nothing tested HfO₂, ZrO₂, a low-k film or any III–V compound but AlN. For metals, ωB97M-V's barriers are 15 kJ/mol (29%) too low on average for eight exchanges on dissolved Al and Ga. Against nine etch rates of metals' oxides they are 44 (54%) too low, and order only 8 of 14 clear pairs rightly. In our own tests, three new searches in place of the one, with an earlier and less thorough way of following them up, moved 102 barriers by 4 kJ/mol (6%) on average, 13 of them by over 10, and by at most 26. Converging and vibrating the structures again in a triple-zeta basis on every atom moved 21 smaller cases' barriers by 1.2 kJ/mol (1.4%) on average, and by at most 4. The forces leave out the grid's response. Adding it, on a finer grid, moved 34 structures' free energies by 0.3 kJ/mol on average (0.4% of a typical barrier), and by at most 3.", "separate_reactants": {"about": "The zero of every level is the cluster alone at 1 mol/L, and the etchant together with its waters at 1 mol/L, each in the continuum. Its metal has taken up no more water there, so the other levels include any that it then binds.", "cluster": {"centre": "Zr6", "centre's_charge": 1.84, "centre's_neighbours": [{"atoms": "Zr6–O5", "group": "O(Zr), which leaves", "length_ang": 1.965, "bond_order": 0.93, "charge": -0.84, "hydrogen_bonds_accepted": 0}, {"atoms": "Zr6–O7", "group": "OH", "length_ang": 2.01, "bond_order": 0.8, "charge": -0.86, "hydrogen_bonds_accepted": 1, "angle_from_the_leaving_atom": 103}, {"atoms": "Zr6–O8", "group": "OH", "length_ang": 1.994, "bond_order": 0.86, "charge": -0.87, "hydrogen_bonds_accepted": 0, "angle_from_the_leaving_atom": 111}, {"atoms": "Zr6–O9", "group": "OH", "length_ang": 1.986, "bond_order": 0.89, "charge": -0.86, "hydrogen_bonds_accepted": 0, "angle_from_the_leaving_atom": 114}], "highest_filled_eV": -10.892, "lowest_empty_eV": 0.507}, "etchant_with_its_waters": {"molecules": "F⁻ + 3 H₂O", "highest_filled_eV": -11.043, "imaginary_modes_counted_as_real_per_cm": ["44i"]}}, "mechanism": "binding first: the metal takes a new group, beside its waters or in place of one, and the bond breaks afterwards", "lowest_path_found": [{"point": "the reactants' complex", "molecules": "Zr₂H₁₂O₁₀ + F⁻", "free_energy_at_25_C_kJ_per_mol": {"ωB97M-V": -40.9, "PBE0-D3(BJ)": -20.1, "r²SCAN-D4": -42.3, "LC-ωPBE-D3(BJ)": -29.7, "ωB97M-V in C-PCM": -83.2}, "energy_without_thermal_terms_by_ωB97M-V_kJ_per_mol": -140.2, "centre": "Zr6", "centre's_charge": 1.68, "centre's_neighbours": [{"atoms": "Zr6–O5", "group": "O(Zr), which leaves", "length_ang": 2.057, "bond_order": 0.71, "charge": -0.87, "hydrogen_bonds_accepted": 0}, {"atoms": "Zr6–O1", "group": "OH₂", "length_ang": 2.373, "bond_order": 0.28, "charge": -0.75, "hydrogen_bonds_accepted": 0, "angle_from_the_leaving_atom": 80}, {"atoms": "Zr6–O7", "group": "OH", "length_ang": 2.027, "bond_order": 0.81, "charge": -0.9, "hydrogen_bonds_accepted": 0, "angle_from_the_leaving_atom": 91}, {"atoms": "Zr6–O8", "group": "OH", "length_ang": 2.038, "bond_order": 0.78, "charge": -0.9, "hydrogen_bonds_accepted": 0, "angle_from_the_leaving_atom": 160}, {"atoms": "Zr6–O9", "group": "OH", "length_ang": 2.022, "bond_order": 0.82, "charge": -0.88, "hydrogen_bonds_accepted": 0, "angle_from_the_leaving_atom": 99}, {"atoms": "Zr6–O12", "group": "OH₂", "length_ang": 2.448, "bond_order": 0.24, "charge": -0.77, "hydrogen_bonds_accepted": 0, "angle_from_the_leaving_atom": 82}]}, {"point": "saddle 1", "what": "Between the two ends of its descents, Zr6–F10 forms.", "unstable_mode_per_cm": "110i", "that_mode_mostly_changes": ["Zr6–F10"], "free_energy_at_25_C_kJ_per_mol": {"ωB97M-V": -28.3, "PBE0-D3(BJ)": -1.4, "r²SCAN-D4": -27.2, "LC-ωPBE-D3(BJ)": -17.7, "ωB97M-V in C-PCM": -74.5}, "energy_without_thermal_terms_by_ωB97M-V_kJ_per_mol": -125.1, "centre": "Zr6", "centre's_charge": 1.77, "centre's_neighbours": [{"atoms": "Zr6–O5", "group": "OH(Zr), which leaves", "length_ang": 2.203, "bond_order": 0.43, "charge": -0.84, "hydrogen_bonds_accepted": 0}, {"atoms": "Zr6–O7", "group": "OH", "length_ang": 2.02, "bond_order": 0.82, "charge": -0.9, "hydrogen_bonds_accepted": 0, "angle_from_the_leaving_atom": 154}, {"atoms": "Zr6–O8", "group": "OH", "length_ang": 1.987, "bond_order": 0.92, "charge": -0.84, "hydrogen_bonds_accepted": 0, "angle_from_the_leaving_atom": 104}, {"atoms": "Zr6–O9", "group": "OH", "length_ang": 2.089, "bond_order": 0.64, "charge": -0.9, "hydrogen_bonds_accepted": 1, "angle_from_the_leaving_atom": 80}, {"atoms": "Zr6–F10", "group": "F", "length_ang": 2.914, "bond_order": 0.09, "charge": -0.71, "hydrogen_bonds_accepted": 2, "angle_from_the_leaving_atom": 89}, {"atoms": "Zr6–O12", "group": "OH", "length_ang": 2.096, "bond_order": 0.63, "charge": -0.9, "hydrogen_bonds_accepted": 1, "angle_from_the_leaving_atom": 79}]}, {"point": "intermediate 1", "what": "an intermediate with the bond whole, and a new group other than water on the metal", "molecules": "Zr₂H₁₂O₁₀F⁻", "free_energy_at_25_C_kJ_per_mol": {"ωB97M-V": -105.2, "PBE0-D3(BJ)": -72.8, "r²SCAN-D4": -97.8, "LC-ωPBE-D3(BJ)": -96.7, "ωB97M-V in C-PCM": -166.6}, "energy_without_thermal_terms_by_ωB97M-V_kJ_per_mol": -182.9, "centre": "Zr6", "centre's_charge": 1.74, "centre's_neighbours": [{"atoms": "Zr6–O5", "group": "OH(Zr), which leaves", "length_ang": 2.182, "bond_order": 0.46, "charge": -0.84, "hydrogen_bonds_accepted": 0}, {"atoms": "Zr6–O7", "group": "OH", "length_ang": 2.101, "bond_order": 0.6, "charge": -0.88, "hydrogen_bonds_accepted": 1, "angle_from_the_leaving_atom": 84}, {"atoms": "Zr6–O8", "group": "OH", "length_ang": 2.026, "bond_order": 0.81, "charge": -0.89, "hydrogen_bonds_accepted": 0, "angle_from_the_leaving_atom": 98}, {"atoms": "Zr6–F10", "group": "F", "length_ang": 2.037, "bond_order": 0.59, "charge": -0.63, "hydrogen_bonds_accepted": 0, "angle_from_the_leaving_atom": 87}, {"atoms": "Zr6–O11", "group": "OH₂", "length_ang": 2.307, "bond_order": 0.31, "charge": -0.76, "hydrogen_bonds_accepted": 0, "angle_from_the_leaving_atom": 79}, {"atoms": "Zr6–O12", "group": "OH", "length_ang": 2.024, "bond_order": 0.81, "charge": -0.88, "hydrogen_bonds_accepted": 0, "angle_from_the_leaving_atom": 162}]}, {"point": "saddle 2", "what": "Between the two ends of its descents, Zr6–O5 breaks.", "unstable_mode_per_cm": "87i", "that_mode_mostly_changes": ["O5–Zr6"], "free_energy_at_25_C_kJ_per_mol": {"ωB97M-V": -51.7, "PBE0-D3(BJ)": -27.7, "r²SCAN-D4": -51.4, "LC-ωPBE-D3(BJ)": -43.5, "ωB97M-V in C-PCM": -103.5}, "energy_without_thermal_terms_by_ωB97M-V_kJ_per_mol": -137.8, "centre": "Zr6", "centre's_charge": 1.79, "centre's_neighbours": [{"atoms": "Zr6–O5", "group": "OH(Zr), which leaves", "length_ang": 3.142, "bond_order": 0.06, "charge": -0.88, "hydrogen_bonds_accepted": 1}, {"atoms": "Zr6–O7", "group": "OH", "length_ang": 2.098, "bond_order": 0.6, "charge": -0.88, "hydrogen_bonds_accepted": 1, "angle_from_the_leaving_atom": 73}, {"atoms": "Zr6–O8", "group": "OH", "length_ang": 2.011, "bond_order": 0.85, "charge": -0.87, "hydrogen_bonds_accepted": 0, "angle_from_the_leaving_atom": 170}, {"atoms": "Zr6–O9", "group": "OH", "length_ang": 2.096, "bond_order": 0.61, "charge": -0.88, "hydrogen_bonds_accepted": 1, "angle_from_the_leaving_atom": 87}, {"atoms": "Zr6–F10", "group": "F", "length_ang": 2.035, "bond_order": 0.6, "charge": -0.63, "hydrogen_bonds_accepted": 0, "angle_from_the_leaving_atom": 88}, {"atoms": "Zr6–O12", "group": "OH", "length_ang": 2.016, "bond_order": 0.81, "charge": -0.91, "hydrogen_bonds_accepted": 0, "angle_from_the_leaving_atom": 60}]}, {"point": "the products' complex", "molecules": "ZrH₇O₅F + ZrH₅O₅⁻", "free_energy_at_25_C_kJ_per_mol": {"ωB97M-V": -59.0, "PBE0-D3(BJ)": -35.8, "r²SCAN-D4": -57.2, "LC-ωPBE-D3(BJ)": -50.6, "ωB97M-V in C-PCM": -113.7}, "energy_without_thermal_terms_by_ωB97M-V_kJ_per_mol": -138.6, "centre": "Zr6", "centre's_charge": 1.71, "centre's_neighbours": [{"atoms": "Zr6–O5", "group": "OH(Zr), which leaves", "length_ang": 6.738, "bond_order": 0, "charge": -0.91, "hydrogen_bonds_accepted": 0}, {"atoms": "Zr6–O7", "group": "OH", "length_ang": 2.034, "bond_order": 0.78, "charge": -0.9, "hydrogen_bonds_accepted": 0}, {"atoms": "Zr6–O8", "group": "OH", "length_ang": 1.985, "bond_order": 0.9, "charge": -0.87, "hydrogen_bonds_accepted": 0}, {"atoms": "Zr6–O9", "group": "OH₂", "length_ang": 2.314, "bond_order": 0.31, "charge": -0.74, "hydrogen_bonds_accepted": 0}, {"atoms": "Zr6–F10", "group": "F", "length_ang": 2.04, "bond_order": 0.57, "charge": -0.64, "hydrogen_bonds_accepted": 0}, {"atoms": "Zr6–O11", "group": "OH₂", "length_ang": 2.317, "bond_order": 0.31, "charge": -0.75, "hydrogen_bonds_accepted": 0}, {"atoms": "Zr6–O12", "group": "OH", "length_ang": 2.029, "bond_order": 0.79, "charge": -0.9, "hydrogen_bonds_accepted": 0}]}], "barrier": {"at_25_C_kJ_per_mol": {"ωB97M-V": 53.6, "PBE0-D3(BJ)": 45.1, "r²SCAN-D4": 46.4, "LC-ωPBE-D3(BJ)": 53.2, "ωB97M-V in C-PCM": 63.1}, "range_over_the_methods_kJ_per_mol": 18.0, "that_range_as_percent_of_ωB97M-V's_barrier": 34, "by_ωB97M-V_it_runs": "from intermediate 1 to saddle 2", "its_parts_by_ωB97M-V_kJ_per_mol": {"energy_in_a_vacuum": 46.5, "the_continuum": -1.3, "zero_point_energy": 4.2, "thermal_enthalpy": -4.4, "minus_T_times_entropy": 8.6}, "the_same_rise_by_the_structures'_B3LYP-D4_kJ_per_mol": 51.4}, "rates": [{"celsius": 25, "barrier_by_ωB97M-V_kJ_per_mol": 53.6, "log10_of_the_rate_per_second_with_1_mol_per_L_of_etchant": {"ωB97M-V": 3.4, "PBE0-D3(BJ)": 4.9, "r²SCAN-D4": 4.7, "LC-ωPBE-D3(BJ)": 3.5, "ωB97M-V in C-PCM": 1.7}}, {"celsius": 80, "barrier_by_ωB97M-V_kJ_per_mol": 55.1, "log10_of_the_rate_per_second_with_1_mol_per_L_of_etchant": {"ωB97M-V": 4.7, "PBE0-D3(BJ)": 6.0, "r²SCAN-D4": 5.8, "LC-ωPBE-D3(BJ)": 4.8, "ωB97M-V in C-PCM": 3.3}}], "another_path": {"mechanism": "binding first: the metal takes a new group, beside its waters or in place of one, and the bond breaks afterwards", "points": ["the reactants' complex", {"point": "saddle 3", "what": "Between the two ends of its descents, Zr6–F10 forms.", "unstable_mode_per_cm": "94i", "that_mode_mostly_changes": ["Zr6–F10"], "free_energy_at_25_C_kJ_per_mol": {"ωB97M-V": -27.6, "PBE0-D3(BJ)": -3.4, "r²SCAN-D4": -29.1, "LC-ωPBE-D3(BJ)": -16.1, "ωB97M-V in C-PCM": -74.3}, "energy_without_thermal_terms_by_ωB97M-V_kJ_per_mol": -123.6, "centre": "Zr6", "centre's_charge": 1.71, "centre's_neighbours": [{"atoms": "Zr6–O5", "group": "O(Zr), which leaves", "length_ang": 1.966, "bond_order": 0.91, "charge": -0.87, "hydrogen_bonds_accepted": 0}, {"atoms": "Zr6–O7", "group": "OH", "length_ang": 2.047, "bond_order": 0.76, "charge": -0.93, "hydrogen_bonds_accepted": 0, "angle_from_the_leaving_atom": 101}, {"atoms": "Zr6–O8", "group": "OH", "length_ang": 2.036, "bond_order": 0.76, "charge": -0.91, "hydrogen_bonds_accepted": 0, "angle_from_the_leaving_atom": 130}, {"atoms": "Zr6–F10", "group": "F", "length_ang": 2.945, "bond_order": 0.08, "charge": -0.7, "hydrogen_bonds_accepted": 3, "angle_from_the_leaving_atom": 73}, {"atoms": "Zr6–O12", "group": "OH", "length_ang": 2.011, "bond_order": 0.85, "charge": -0.87, "hydrogen_bonds_accepted": 0, "angle_from_the_leaving_atom": 114}, {"atoms": "Zr6–O13", "group": "OH₂", "length_ang": 2.4, "bond_order": 0.26, "charge": -0.74, "hydrogen_bonds_accepted": 0, "angle_from_the_leaving_atom": 79}]}, {"point": "intermediate 2", "what": "an intermediate with the bond whole, and a new group other than water on the metal", "molecules": "Zr₂H₁₂O₁₀F⁻", "free_energy_at_25_C_kJ_per_mol": {"ωB97M-V": -91.2, "PBE0-D3(BJ)": -60.5, "r²SCAN-D4": -87.3, "LC-ωPBE-D3(BJ)": -79.7, "ωB97M-V in C-PCM": -147.9}, "energy_without_thermal_terms_by_ωB97M-V_kJ_per_mol": -177.0, "centre": "Zr6", "centre's_charge": 1.69, "centre's_neighbours": [{"atoms": "Zr6–O5", "group": "O(Zr), which leaves", "length_ang": 1.97, "bond_order": 0.94, "charge": -0.85, "hydrogen_bonds_accepted": 0}, {"atoms": "Zr6–O7", "group": "OH", "length_ang": 2.049, "bond_order": 0.76, "charge": -0.91, "hydrogen_bonds_accepted": 0, "angle_from_the_leaving_atom": 104}, {"atoms": "Zr6–O8", "group": "OH", "length_ang": 2.14, "bond_order": 0.54, "charge": -0.91, "hydrogen_bonds_accepted": 1, "angle_from_the_leaving_atom": 95}, {"atoms": "Zr6–O9", "group": "OH", "length_ang": 2.109, "bond_order": 0.59, "charge": -0.89, "hydrogen_bonds_accepted": 1, "angle_from_the_leaving_atom": 95}, {"atoms": "Zr6–F10", "group": "F", "length_ang": 2.046, "bond_order": 0.58, "charge": -0.64, "hydrogen_bonds_accepted": 0, "angle_from_the_leaving_atom": 96}, {"atoms": "Zr6–O12", "group": "OH₂", "length_ang": 2.429, "bond_order": 0.23, "charge": -0.72, "hydrogen_bonds_accepted": 0, "angle_from_the_leaving_atom": 175}]}, {"point": "saddle 4", "what": "Between the two ends of its descents, H25 moves from O13 to O5.", "unstable_mode_per_cm": "1254i", "that_mode_mostly_changes": ["O13–H25", "O5–H25"], "free_energy_at_25_C_kJ_per_mol": {"ωB97M-V": -49.3, "PBE0-D3(BJ)": -25.7, "r²SCAN-D4": -51.5, "LC-ωPBE-D3(BJ)": -43.8, "ωB97M-V in C-PCM": -111.1}, "energy_without_thermal_terms_by_ωB97M-V_kJ_per_mol": -124.0, "centre": "Zr6", "centre's_charge": 1.73, "centre's_neighbours": [{"atoms": "Zr6–O5", "group": "OH(Zr), which leaves", "length_ang": 2.068, "bond_order": 0.65, "charge": -0.89, "hydrogen_bonds_accepted": 0}, {"atoms": "Zr6–O7", "group": "OH", "length_ang": 2.127, "bond_order": 0.57, "charge": -0.88, "hydrogen_bonds_accepted": 1, "angle_from_the_leaving_atom": 87}, {"atoms": "Zr6–O8", "group": "OH", "length_ang": 2.06, "bond_order": 0.73, "charge": -0.93, "hydrogen_bonds_accepted": 0, "angle_from_the_leaving_atom": 94}, {"atoms": "Zr6–O9", "group": "OH₂", "length_ang": 2.368, "bond_order": 0.27, "charge": -0.75, "hydrogen_bonds_accepted": 0, "angle_from_the_leaving_atom": 84}, {"atoms": "Zr6–F10", "group": "F", "length_ang": 2.045, "bond_order": 0.58, "charge": -0.64, "hydrogen_bonds_accepted": 0, "angle_from_the_leaving_atom": 165}, {"atoms": "Zr6–O12", "group": "OH", "length_ang": 2.028, "bond_order": 0.8, "charge": -0.89, "hydrogen_bonds_accepted": 0, "angle_from_the_leaving_atom": 97}], "other_changing_bonds": [{"atoms": "O5–H25", "length_ang": 1.199, "bond_order": 0.41}, {"atoms": "O13–H25", "length_ang": 1.237, "bond_order": 0.39}]}, "intermediate 1", "saddle 2", "the products' complex"], "barrier_at_25_C_kJ_per_mol": {"ωB97M-V": 53.6, "PBE0-D3(BJ)": 45.1, "r²SCAN-D4": 46.4, "LC-ωPBE-D3(BJ)": 53.2, "ωB97M-V in C-PCM": 63.1}}, "net_reaction": {"about": "That bond's reaction with the neutral reagent, between separate molecules in the continuum with no explicit water, each at 1 mol/L but for water, which is pure. Against eight measured equilibria, ωB97M-V's net reactions are 28 kJ/mol (109%) too favourable for the four in which HF replaces a borate's OH, and 6 (47%) off on average for the rest. Against the NBS tables (Wagman et al., J. Phys. Chem. Ref. Data 11, Suppl. 2, 1982), ωB97M-V in SMD hydrates a lone HF 14 kJ/mol (43%) too weakly, and a water 4 kJ/mol (16%) too strongly, which by itself makes the side with HF too high.", "smiles": "F + [OH][Zr]([OH])([OH])[O][Zr]([OH])([OH])[OH] >> [OH][Zr]([OH])([OH])[F] + [OH][Zr]([OH])([OH])[OH]", "free_energy_at_25_C_kJ_per_mol": {"ωB97M-V": -51.7, "PBE0-D3(BJ)": -47.3, "r²SCAN-D4": -50.2, "LC-ωPBE-D3(BJ)": -54.2, "CCSD(T)": -39.8, "ωB97M-V in C-PCM": -50.4}, "energy_without_thermal_terms_by_ωB97M-V_kJ_per_mol": -27.8}, "other_saddles_or_held_points": {"about": "These are the structures' own B3LYP-D4 energies, with no thermal terms, above the reactants' complex. None is on the paths above.", "list": [{"between": ["the products' complex", "an intermediate with the bond whole, and a new group other than water on the metal"], "is_a_saddle": true, "energy_kJ_per_mol": 19.5, "changing_bonds_ang": ["Zr–O 2.46", "O–Zr 2.59"]}, {"between": ["intermediate 1", "an intermediate with the bond whole, and a new group other than water on the metal"], "is_a_saddle": true, "energy_kJ_per_mol": 35.6, "changing_bonds_ang": ["O–H 1.20", "O–H 1.22", "O–H 1.13", "O–H 1.31"]}]}, "starts_in_the_search": 10629, "series": ["M(OH)₃–OM(OH)₃, in which what changes is the element M", "Zr(OH)₃–OZr(OH)₃ with each etchant"], "structures_ang": {"the separate cluster": ["O -2.193 0.197 0.410", "Zr -0.830 1.626 0.613", "O -0.705 2.315 2.484", "O -1.152 3.175 -0.607", "O 0.803 0.642 0.095", "Zr 1.154 -1.198 -0.498", "O -0.678 -2.026 -0.481", "O 2.355 -2.143 0.782", "O 2.017 -1.304 -2.283", "H -1.859 -0.671 0.086", "H -0.730 1.782 3.292", "H -1.416 3.128 -1.537", "H -1.011 -2.685 -1.108", "H 2.250 -2.194 1.743", "H 1.997 -0.644 -2.992"], "the reactants' complex": ["O 0.310 0.913 2.566", "Zr 0.934 -1.023 -1.433", "O -0.594 -2.242 -2.036", "O 0.174 0.582 -2.488", "O 0.373 -0.982 0.426", "Zr -1.333 -0.261 1.320", "O -2.489 -1.013 -0.166", "O -2.669 1.053 2.119", "O -1.533 -1.641 2.784", "F 1.485 2.307 0.797", "O 2.524 -2.093 -2.084", "O -0.885 1.648 -0.145", "O 2.467 0.584 -0.767", "H -0.054 1.502 3.245", "H -0.770 -2.509 -2.949", "H -1.075 -2.491 2.842", "H -2.047 -1.495 -0.894", "H -2.794 2.010 2.067", "H 2.112 1.306 -0.147", "H -0.032 2.047 0.172", "H 0.857 1.497 1.951", "H -0.659 1.346 -1.060", "H -0.508 0.398 -3.150", "H 3.213 -2.474 -1.520", "H 2.994 1.030 -1.447"], "saddle 1": ["O 1.938 -0.628 -0.275", "Zr 1.228 1.538 -0.626", "O 2.966 2.010 0.278", "O 0.285 3.314 -0.597", "O -0.565 0.387 -1.117", "Zr -1.473 -1.322 -0.066", "O -1.546 -2.718 1.392", "O -3.073 -1.768 -1.156", "O -2.122 0.247 1.152", "F 0.709 -1.223 1.862", "O 1.851 1.567 -2.538", "O 0.053 -2.277 -1.140", "O 0.329 1.265 1.505", "H 1.390 -1.271 -0.811", "H 3.595 1.448 0.748", "H -2.554 0.015 1.987", "H -0.782 -2.599 1.985", "H -3.958 -1.407 -1.004", "H -0.656 1.143 1.422", "H 0.271 -3.184 -0.878", "H 1.650 -0.906 0.648", "H -1.258 0.997 -1.419", "H -0.199 3.712 0.139", "H 1.343 1.315 -3.322", "H 0.579 0.347 1.829"], "intermediate 1": ["O 0.930 1.971 -2.326", "Zr 0.823 -0.033 -1.914", "O 0.204 -0.635 -3.755", "O 0.399 -1.888 -0.987", "O 0.968 0.571 0.217", "Zr -0.033 0.409 2.148", "O -1.783 0.546 0.994", "O -0.004 2.373 2.644", "O 2.802 -0.378 -2.188", "F 1.820 0.174 2.960", "O 0.118 -1.806 1.523", "O -1.018 -0.347 3.747", "O -1.454 0.310 -1.525", "H 0.708 2.716 -1.752", "H -0.706 -0.717 -4.068", "H -1.817 1.095 -1.962", "H -2.639 0.260 1.340", "H -0.681 3.014 2.390", "H 3.232 -1.231 -2.031", "H -1.323 -1.244 3.933", "H -0.599 -2.387 1.817", "H 1.643 1.265 0.279", "H -0.140 -2.537 -1.460", "H 0.203 -1.919 0.500", "H -1.653 0.418 -0.525"], "saddle 2": ["O -1.187 1.489 -2.900", "Zr 0.360 1.310 -1.576", "O 0.651 3.285 -1.217", "O -1.201 1.475 0.127", "O 1.555 0.491 -0.095", "Zr 0.374 -1.324 2.182", "O 0.146 -2.386 0.386", "O -0.225 -2.276 3.848", "O -1.510 -0.554 1.686", "F 2.183 -2.254 2.262", "O -0.332 -0.879 -1.639", "O 1.092 0.507 2.623", "O 1.814 1.101 -2.980", "H -1.805 0.824 -3.232", "H 0.181 3.799 -0.547", "H -1.366 0.677 0.740", "H 0.870 -2.992 0.169", "H -1.123 -2.171 4.195", "H -2.178 -1.137 1.298", "H 1.405 0.886 1.774", "H -0.158 -1.500 -0.845", "H 2.069 -0.318 -0.232", "H -2.067 1.843 -0.101", "H -1.202 -1.102 -1.998", "H 1.656 1.207 -3.928"], "the products' complex": ["O 1.676 -1.166 0.186", "Zr 2.310 0.767 -0.365", "O 1.286 0.533 -2.117", "O 1.177 1.449 1.231", "O 4.227 0.083 -0.153", "Zr -2.477 -0.548 0.058", "O -3.500 -1.797 -1.179", "O -1.357 0.433 -1.255", "O -1.166 0.453 1.682", "F -2.975 -1.663 1.693", "O -0.723 -2.060 0.040", "O -3.901 0.872 0.332", "O 3.034 2.591 -0.760", "H 2.211 -1.780 0.707", "H 1.360 1.209 -2.807", "H 1.181 2.402 1.400", "H -3.283 -1.912 -2.115", "H -0.793 -2.791 0.672", "H -1.119 0.006 2.540", "H -0.438 0.479 -1.600", "H 0.239 -1.710 0.106", "H -0.245 0.843 1.504", "H -4.673 0.793 0.909", "H 4.351 -0.855 0.051", "H 3.600 3.369 -0.759"], "saddle 3": ["O -1.966 -0.910 -1.407", "Zr 0.069 -1.217 -1.265", "O 0.653 -1.245 -3.198", "O 0.099 -3.243 -1.035", "O 0.352 0.728 -0.831", "Zr -0.016 2.054 0.573", "O 1.875 2.683 1.042", "O -0.733 1.811 2.463", "O -0.303 -1.340 1.112", "F 1.757 0.014 1.741", "O 2.245 -1.241 -0.405", "O -0.584 3.853 -0.122", "O -2.233 1.314 0.029", "H -2.609 -1.629 -1.334", "H 0.850 -0.453 -3.719", "H 0.233 -3.844 -0.292", "H 2.335 1.904 1.406", "H -1.145 0.985 2.753", "H 0.467 -0.851 1.536", "H 2.607 -2.115 -0.190", "H 2.199 -0.727 0.468", "H -0.281 -2.242 1.464", "H -0.753 4.037 -1.058", "H -2.249 0.452 -0.484", "H -2.870 1.221 0.752"], "intermediate 2": ["O 1.225 2.058 2.849", "Zr 1.561 1.252 1.006", "O 3.319 0.289 1.381", "O 1.669 0.567 -1.227", "O 0.387 -0.380 1.162", "Zr -1.039 -1.363 0.224", "O -0.428 -3.316 0.320", "O -0.123 -1.217 -1.705", "O -2.107 0.355 -0.371", "F -2.253 -1.590 1.855", "O 2.367 2.966 0.212", "O -2.893 -2.381 -0.972", "O -0.428 2.234 0.247", "H 0.772 1.580 3.557", "H 4.183 0.714 1.291", "H 0.976 -0.136 -1.494", "H -0.510 -4.027 -0.328", "H 0.288 -2.017 -2.062", "H -2.526 0.440 -1.238", "H 1.652 1.258 -1.905", "H -3.728 -1.886 -0.970", "H -0.348 2.896 -0.456", "H -3.124 -3.282 -0.696", "H 2.237 3.426 -0.627", "H -1.131 1.563 -0.054"], "saddle 4": ["O -3.064 0.303 -1.138", "Zr -1.113 -0.004 -1.499", "O -1.070 -1.978 -0.880", "O 1.134 -0.356 -1.872", "O -0.320 0.792 0.299", "Zr 0.964 0.296 1.842", "O 2.382 -0.209 0.339", "O -0.520 0.313 3.272", "O 0.215 -1.911 1.423", "F 2.169 -0.678 3.176", "O -1.246 -0.008 -3.508", "O 1.701 2.159 2.162", "O -0.536 2.232 -1.526", "H -3.519 0.364 -0.286", "H -1.909 -2.448 -0.771", "H 1.706 -0.353 -1.015", "H 3.078 -0.863 0.489", "H 0.267 2.449 -2.021", "H -0.368 -2.258 2.114", "H 1.408 -1.115 -2.408", "H -0.669 0.358 -4.191", "H -0.295 -1.999 0.559", "H 1.328 2.795 2.787", "H -1.464 0.371 3.072", "H -0.259 1.748 -0.421"]}, "run_times": ["search by a learned potential (OrbMol-v2) plus a model of solvation (25 atoms): 594 s on 32 vCPUs (Intel Xeon).", "convergence of saddles, with the descents to their ends, by B3LYP-D4 in C-PCM water, in PySCF, 13 runs (25 atoms): 581 to 2,106 s each on 16 vCPUs (AMD EPYC, Intel Xeon).", "relaxation of the lowest candidates by B3LYP-D4 in C-PCM water, in PySCF, 7 runs (25 atoms): 299 to 687 s each on 16 vCPUs (AMD EPYC, Intel Xeon).", "search by a learned potential (OrbMol-v2) plus a model of solvation, 5 runs (10 to 25 atoms): 97 to 2,369 s each on 16 vCPUs (AMD EPYC, Intel Xeon).", "vibrations by B3LYP-D4 in C-PCM water, in PySCF, 9 runs (25 atoms): 559 to 1,097 s each on 32 vCPUs (AMD EPYC, Intel Xeon).", "def2-TZVPD single points in PySCF, in four functionals in SMD water, and in ωB97M-V also in C-PCM and a vacuum, 17 runs (25 atoms): 594 to 1,122 s each on 8 vCPUs (AMD EPYC, Intel Xeon).", "relaxation of the lowest candidates by B3LYP-D4 in C-PCM water, in PySCF (15 atoms): 233 s on 8 vCPUs (AMD EPYC).", "vibrations by B3LYP-D4 in C-PCM water, in PySCF (15 atoms): 340 s on 16 vCPUs (AMD EPYC).", "relaxation of the lowest candidates by B3LYP-D4 in C-PCM water, in PySCF, 4 runs (2 to 10 atoms): 12 to 149 s each on 4 vCPUs (AMD EPYC, Intel Xeon).", "vibrations by B3LYP-D4 in C-PCM water, in PySCF, 4 runs (2 to 10 atoms): 7 to 133 s each on 4 vCPUs (AMD EPYC, Intel Xeon).", "search by a learned potential (OrbMol-v2) plus a model of solvation, 3 runs (2 to 9 atoms): 11 to 240 s each on 4 vCPUs (AMD EPYC).", "def2-TZVPD single points in PySCF, in four functionals in SMD water, and in ωB97M-V also in C-PCM and a vacuum, 5 runs (2 to 15 atoms): 11 to 511 s each on 4 vCPUs (AMD EPYC, Intel Xeon)."]}